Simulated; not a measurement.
{"formula": "ZnSO4·H2O", "space_group": "C2/c", "property": "Seebeck coefficient against doping and temperature", "of": {"carriers": "holes"}, "method": {"name": "Boltzmann equation at a constant relaxation time, on r²SCAN's bands with spin–orbit coupling", "program": "The DFT code and BoltzTraP2 26.3.1", "known_error": "In our only tests with gaps over 1 eV in r²SCAN, on three oxides and TiCoSb, whose gaps reach 2.2 eV, it fell short of all 14 measured coefficients, typically by a third."}, "notes": ["BoltzTraP2 interpolated the bands from 136 k-points that symmetry leaves distinct, and misses further points near the edges by about 1 meV.", "Each mass is that of one parabolic band with as many holes and the same conductivity or Seebeck coefficient.", "The values without an axis are for grains of all orientations side by side. In so low a symmetry the axes are the conductivity's principal ones, which are found anew at each doping and temperature.", "While one sign of carrier conducts, the coefficient depends on how the relaxation time changes with energy, and not on its length. The second set of values has scattering in proportion to the density of states, which in doped crystals missed measurements by more, nearly always falling short, and sometimes had the wrong sign.", "Doping only moves the Fermi level in the static crystal's bands, which is crude at 10²¹ per cm³. Phonon drag and polarons are left out, and whether the crystal can be so doped or so heated isn't calculated.", "The remaining notes are on the crystal's structure and ground state.", "The gap in r²SCAN is typically 20 to 30% too narrow, by our tests."], "caution": "Some of these results are doubtful; see the notes after them.", "values": {"net_doping_per_cm3": [1e+18, 1e+19, 1e+20, 1e+21], "seebeck_coefficient_microvolt_per_K": {"300 K": [633, 436, 244, 91], "600 K": [732, 533, 337, 155], "900 K": [789, 591, 394, 203]}, "seebeck_coefficient_with_scattering_by_density_of_states_microvolt_per_K": {"300 K": [568, 370, 182, 35], "600 K": [662, 463, 267, 85], "900 K": [720, 522, 325, 133]}, "seebeck_coefficient_by_axis_microvolt_per_K": {"best conducting": {"300 K": [639, 442, 250, 97], "600 K": [738, 540, 343, 159], "900 K": [791, 592, 395, 202]}, "second": {"300 K": [629, 431, 239, 85], "600 K": [722, 524, 327, 144], "900 K": [780, 582, 385, 195]}, "third": {"300 K": [621, 423, 231, 85], "600 K": [741, 543, 348, 181], "900 K": [826, 628, 431, 248]}}, "conductivity_over_relaxation_time_1e18_per_ohm_m_s": {"300 K": [0.012, 0.12, 1.1, 9.5], "600 K": [0.0085, 0.084, 0.83, 7.0], "900 K": [0.0057, 0.057, 0.56, 4.9]}, "conductivity_over_relaxation_time_by_axis_1e18_per_ohm_m_s": {"best conducting": {"300 K": [0.017, 0.17, 1.7, 15], "600 K": [0.013, 0.13, 1.3, 11], "900 K": [0.0091, 0.09, 0.89, 7.9]}, "second": {"300 K": [0.015, 0.15, 1.5, 12], "600 K": [0.011, 0.1, 1.0, 8.3], "900 K": [0.0068, 0.068, 0.67, 5.7]}, "third": {"300 K": [0.0024, 0.024, 0.23, 1.7], "600 K": [0.0017, 0.017, 0.16, 1.4], "900 K": [0.0013, 0.013, 0.13, 1.1]}}, "fermi_level_below_the_valence_band_top_eV": {"300 K": [-0.13, -0.07, 0.0, 0.1], "600 K": [-0.32, -0.2, -0.08, 0.06], "900 K": [-0.55, -0.37, -0.19, 0.0]}, "conductivity_mass_in_electron_masses": {"300 K": [2.4, 2.4, 2.5, 3.0], "600 K": [3.3, 3.3, 3.4, 4.1], "900 K": [4.9, 5.0, 5.0, 5.7]}, "seebeck_mass_in_electron_masses": {"300 K": [3.0, 3.0, 3.0, 3.2], "600 K": [3.2, 3.2, 3.2, 3.2], "900 K": [3.3, 3.3, 3.3, 3.3]}, "highest_power_factor_over_relaxation_time_1e10_W_per_m_K2_s": {"300 K": 8.8, "600 K": 17, "900 K": 20}, "doping_at_that_power_factor_per_cm3": {"300 K": 4e+20, "600 K": 8e+20, "900 K": 1e+21}, "seebeck_coefficient_at_that_power_factor_microvolt_per_K": {"300 K": 139, "600 K": 171, "900 K": 203}, "gap_of_these_bands_eV": 5.25}, "structure": {"cell": {"a": 6.822, "b": 7.713, "c": 7.497, "beta": 116.1}, "sites": [["Zn", "4c", 0.25, 0.25, 0], ["H", "8f", 0.0878, 0.0415, 0.7056], ["S", "4e", 0, 0.4103, 0.25], ["O", "4e", 0, 0.8837, 0.25], ["O", "8f", 0.0179, 0.3016, 0.0968], ["O", "8f", 0.1975, 0.4771, 0.8408]], "relaxed_in": "r²SCAN", "starting_structure": "a measured one from the Crystallography Open Database"}, "ground_state": {"method": "r²SCAN", "program": "dft", "energy_above_hull_meV_per_atom": 0, "magnetic_order": "none"}, "notes_on_the_results": {"notes": ["The bands have a gap of 5.25 eV, against a gap of 5.25 eV without spin–orbit coupling.", "Within 0.3 eV of their top, the valence bands have maxima at Γ (one valley) and at Γ (one valley, 0.23 eV lower).", "The highest power factor is sought among the dopings of 10¹⁷ to 10²¹ per cm³ that give the coefficient the carriers' own sign, and leave the Fermi level within 0.5 eV of the gap. At 900 K it is still rising at one of those limits."]}, "run_times": {"this_property": ["r²SCAN+SOC single point with band energies, 3 runs (18 atoms, 63 k-points): from 10 s (bands at 12 k-points) to 18 s (bands at 78 k-points) on 16 vCPUs (AMD EPYC), summing to 44 s.", "BoltzTraP2, band interpolation and Boltzmann transport (18 atoms, 8 bands, 136 irreducible k-points): 5 s on 4 vCPUs (AMD EPYC).", "BoltzTraP2, band interpolation and search for valleys (18 atoms, 8 bands, 136 irreducible k-points): 3 s on 4 vCPUs (AMD EPYC).", "Together these used 12 vCPU-minutes."]}}